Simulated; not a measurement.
{"formula": "Ba8Ag2AuN", "space_group": "P2/m", "property": "plasma frequency and Fermi velocity", "method": {"name": "r²SCAN", "program": "The DFT code and BoltzTraP2 26.3.1", "known_error": "In our tests on 28 metals, its plasma frequencies missed the measured ones by 13% in the median and were mostly too high, most of all in the magnets Fe and FeSn, at 1.7 and 2.6 times the measured."}, "notes": ["BoltzTraP2 interpolated the bands from 804 irreducible k-points. The sums over the Fermi surface are at 300 K, without spin–orbit coupling. The plasma frequency is Drude's, unscreened. All electrons are taken to have one mean free path λ, which isn't calculated. Correlations that make electrons heavier are left out.", "These are the figures of the magnetic order that is given, and can change much with that order.", "The remaining notes are on the crystal's structure and ground state.", "r²SCAN can give a metal moments that are too large, or that the real one lacks, and can choose the wrong order."], "caution": "The crystal's structure or ground state is in some doubt; see the notes after the results.", "structure": {"cell": {"a": 7.566, "b": 9.215, "c": 7.758, "beta": 91.17}, "sites": [["Ba", "2m", 0.2221, 0, 0.8239], ["Ba", "2n", 0.2668, 0.5, 0.7679], ["Ba", "4o", 0.2948, 0.2804, 0.3333], ["Ag", "2i", 0, 0.2839, 0], ["Au", "1g", 0.5, 0, 0.5], ["N", "1h", 0.5, 0.5, 0.5]], "relaxed_in": "r²SCAN", "starting_structure": "a calculated one from the Alexandria database"}, "values": {"plasma_frequency_eV": 1.6, "rms_fermi_velocity_1e5_m_per_s": 2.42, "resistivity_times_mean_free_path_1e-16_ohm_m2": 50.2, "lowest_plasma_frequency_eV": 1.47, "highest_plasma_frequency_eV": 1.78, "resistivity_times_mean_free_path_along_best_axis_1e-16_ohm_m2": 42.0, "resistivity_times_mean_free_path_along_worst_axis_1e-16_ohm_m2": 57.4, "spin_polarisation_of_current_percent": -3}, "ground_state": {"method": "r²SCAN", "program": "dft", "energy_above_hull_meV_per_atom": 66, "magnetic_order": "ferromagnetic", "kind_of_order_is_decided_in_this_method": false}, "notes_on_the_results": {"notes": ["The plasma frequency is 1.78 eV at 18° from [10−1], 1.55 at 19° from [101] and 1.47 along b, with a root mean square of 1.60.", "The resistivity times λ is 42.0 × 10⁻¹⁶ Ω m² at 16° from [10−1], 53.8 at 18° from [101] and 57.4 along b, with a harmonic mean of 50.2.", "The mean plasma frequency is 1.12 eV for the majority spin and 1.15 eV for the minority spin, which add in squares. In these sums the two spins have 0.46 and 0.30 states per eV and atom, with root-mean-square velocities of 2.17 and 2.77 × 10⁵ m/s. With one relaxation time, the current's spin polarisation is 3%, in favour of the minority spin.", "The remaining notes are on the crystal's structure and ground state.", "The magnetic order is undecided, since no order with opposed spins was tried."]}, "run_times": {"this_property": ["r²SCAN single point with band energies, 7 runs (12 atoms, 160 k-points, spin-polarised): from 81 s (bands at 50 k-points) to 2.9 min (bands at 320 k-points) on 16 vCPUs (AMD EPYC), summing to 16 min.", "BoltzTraP2, band interpolation and Boltzmann transport, 4 runs (12 atoms): from 3 s (16 bands, 50 irreducible k-points) to 7 s (16 bands, 804 irreducible k-points) on 4 vCPUs (AMD EPYC), summing to 17 s.", "Together these used 4.3 vCPU-hours."]}}